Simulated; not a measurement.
{"formula": "CsSCN", "space_group": "Pnma", "property": "relaxed structure and ground state", "method": {"name": "revPBE", "program": "dft", "in_general": "The crystal is relaxed with density functional theory in a plane-wave PAW code, using revPBE, a GGA functional, with spin. DFT starts from a learned potential's guess (PET-MAD or PET-OMat) where that lies near the starting structure, and from the starting structure too where the guess goes far. A few collinear magnetic orders are tried wherever a moment survives, and the relaxation keeps the starting symmetry unless such an order lowers it. All this is at 0 K, for perfectly ordered crystals, without zero-point energy, spin–orbit coupling, a Hubbard U or long-range dispersion forces."}, "structure": {"cell": {"a": 8.605, "b": 7.575, "c": 9.044}, "sites": [["Cs", "4c", 0.2598, 0.25, 0.0608], ["C", "4c", 0.2909, 0.25, 0.4958], ["N", "4c", 0.3864, 0.25, 0.4007], ["S", "4c", 0.1576, 0.25, 0.6272]], "relaxed_in": "revPBE", "starting_structure": "a calculated one from the Materials Project", "before_relaxation": {"space_group": "Pnma", "cell": {"a": 8.129, "b": 6.44, "c": 8.51}, "sites": [["Cs", "4c", 0.1805, 0.25, 0.1048], ["C", "4c", 0.1735, 0.25, 0.5589], ["N", "4c", 0.285, 0.25, 0.4678], ["S", "4c", 0.0241, 0.25, 0.6874]]}}, "values": {"volume_Å3_per_atom": 36.85, "density_g_per_cm3": 2.15, "formation_energy_eV_per_atom": -0.446, "band_gap_eV": 4.1, "least_direct_gap_eV": 4.1, "magnetic_order": "none"}, "notes_on_the_results": {"notes": ["Relaxed CsSCN: space group Pnma, 16 atoms in the primitive cell, 36.85 Å³ per atom, 2.15 g/cm³", "Neighbours: Cs has 2 N at 3.23 and 3.26 Å (103° apart), 4 S (1 at 3.82, 2 at 3.90 and 1 at 4.02 Å) and 3 C (2 at 3.86 and 1 at 3.94 Å) [1 more C at 4.07 Å]. C has 1 N at 1.19 Å, 1 S at 1.65 Å (N–C–S 180°) and 3 Cs (2 at 3.86 and 1 at 3.94 Å). N has 1 C at 1.19 Å and 2 Cs at 3.23 and 3.26 Å. S has 1 C at 1.65 Å and 4 Cs (1 at 3.82, 2 at 3.90 and 1 at 4.02 Å).", "DFT ends in this structure from a learned potential's guess, which lay near the starting structure.", "Formation energy: −0.446 eV per atom, from bcc Cs (space group Im-3m), graphite (space group P6_3/mmc), N₂ molecules and orthorhombic S₈ (space group Fddd).", "Magnetism: no moments survive from a start with parallel spins.", "Band gap (revPBE): 4.10 eV, direct, at Γ."]}, "run_times": {"this_calculation": ["revPBE single point (16 atoms, 24 k-points, spin-polarised): 12 s on 4 vCPUs (Intel Xeon).", "revPBE relaxation, 2 runs (16 atoms): 18 s (3×3×3 k-mesh, 5 steps) and 27 s (24 k-points, 11 steps) on 4 vCPUs (Intel Xeon).", "revPBE relaxation (16 atoms, 72 k-points, 2 steps): 6 s on 16 vCPUs (AMD EPYC).", "revPBE single point with band energies (16 atoms, 3×3×3 k-mesh, bands at 42 k-points): 6 s on 16 vCPUs (AMD EPYC).", "revPBE single point with band energies (16 atoms, 3×3×3 k-mesh, bands at 4 k-points): 8 s on 4 vCPUs (Intel Xeon).", "Together these used 7.5 vCPU-minutes."]}}